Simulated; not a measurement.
{"formula": "CoCm7Cl12", "space_group": "R-3", "property": "magnetic ground state among collinear orders", "method": {"name": "r²SCAN+U+rVV10 (U = 2.3 eV on Co)", "program": "dft", "known_error": "On oxides and halides with a U in our tests, it told rightly whether a magnet has a net moment or is an antiferromagnet in 158 of 184, missed measured ordered moments by 0.3 μB on average, and gave an order to 10 of 11 that really have none."}, "notes": ["The moments are spins alone, and a site's is that within a sphere whose radius is about 0.4 of its atom's shortest bond.", "A label such as Cm1 counts that element's sites, in the structure's order.", "The values with spin–orbit coupling rest on a further run, with no atom moved and the spins started along c. All the others leave it out.", "Nearly all the compounds of Cm from which the hull is built are copies of like elements' compounds, so a missing competing phase is likelier than usual.", "The ground state's band edges weren't searched for again with spin–orbit coupling, so its gap with that may be too wide. The ground state's two gaps alone don't show whether spin–orbit coupling has inverted the bands.", "In our tests on five chlorides and bromides, the gap in r²SCAN with a U was up to 1.5 eV too narrow."], "caution": "Some of these results are doubtful; see the notes after them.", "structure": {"cell": {"a": 14.184, "c": 10.138}, "sites": [["Co", "3a", 0, 0, 0], ["Cm", "3b", 0, 0, 0.5], ["Cm", "18f", 0.0409, 0.1686, 0.8531], ["Cl", "18f", 0.0198, 0.584, 0.6593], ["Cl", "18f", 0.0437, 0.1722, 0.3371]], "relaxed_in": "r²SCAN+U+rVV10 (U = 2.3 eV on Co)", "starting_structure": "a guess, made by putting other elements into another crystal's structure, with its cell estimated from like compounds, by learned potentials and a fit to DFT's volumes"}, "values": {"magnetic_order": "antiferromagnetic", "kind_of_order_is_decided_in_this_method": true, "net_moment_μB_per_formula_unit": 0.0, "site_moments_μB": {"Co": [0.89, -0.89], "Cm1": [6.43, -6.43], "Cm2": [6.67, -6.67, 6.63, -6.63]}, "with_spin_orbit": {"sizes_of_spin_moments_μB": {"Co": 0.89, "Cm": {"from": 6.3, "to": 6.5}}}, "without_it_on_the_same_k_points": {"sizes_of_spin_moments_μB": {"Co": 0.89, "Cm": {"from": 6.43, "to": 6.67}}}, "list_of_orders": [{"order": "the ground state's order (spins opposed in 2/3 of the Cm2–Co pairs at 2.63 Å, half of the Cm1–Cm2 pairs at 4.19 Å, all of the Cm2–Cm2 pairs at 4.30 Å and 1/3 at 5.75 Å)", "energy_meV_per_magnetic_atom": -8.1}, {"order": "spins opposed in all of the Cm2–Co pairs at 2.63 Å, none of the Cm1–Cm2 pairs at 4.19 Å, 2/3 of the Cm2–Cm2 pairs at 4.30 Å and 2/3 at 5.75 Å (1.3 μB on Co)", "energy_meV_per_magnetic_atom": -4.5}, {"order": "spins opposed in 2/3 of the Cm2–Co pairs at 2.63 Å, 1/3 of the Cm1–Cm2 pairs at 4.19 Å, none of the Cm2–Cm2 pairs at 4.30 Å and 2/3 at 5.75 Å", "energy_meV_per_magnetic_atom": -3.5}, {"order": "Cm opposed to Co (spins opposed in all of the Cm2–Co pairs at 2.63 Å, none of the Cm1–Cm2 pairs at 4.19 Å, none of the Cm2–Cm2 pairs at 4.30 Å and none at 5.75 Å) (1.3 μB on Co)", "energy_meV_per_magnetic_atom": 0}, {"order": "spins opposed in half of the Cm2–Co pairs at 2.63 Å, none of the Cm1–Cm2 pairs at 4.19 Å, none of the Cm2–Cm2 pairs at 4.30 Å and all at 5.75 Å (0.6 μB on Co)", "energy_meV_per_magnetic_atom": 18.6}]}, "ground_state": {"method": "r²SCAN+U+rVV10", "program": "dft", "energy_above_hull_meV_per_atom": 92}, "notes_on_the_results": {"notes": ["By their coarse meshes of k-points, the list's energies can be several meV off.", "The lowest calculated mixture of competing phases rests on the fitted energy of Co, with which that metal's compounds are usually off by 0.1 eV for each of its atoms, and seldom by over 0.3. Alloys and other metal-rich compounds of Co are left out in r²SCAN+U+rVV10, and one of them might lower the mixture.", "Spins are opposed in 2/3 of the Cm2–Co pairs at 2.62 Å and in 2/3 of the Cm2–Cm2 pairs at 3.68 Å. The pairs that Cl bridges at over 140° are Cm–Cl–Cm at 5.73 Å (176°), 1/3 opposed.", "This is the lowest state found from 33 collinear starts. The list's distances and energies, per Co or Cm atom, are from rougher runs with fewer k-points, on the structure relaxed from parallel spins. With the two compared states relaxed and with the full k-points, this state lies 9.8 meV per Co or Cm atom below the state that parallel spins led to. Some spins of a parallel start turned over by themselves, so there is no relaxed parallel state to compare with. The list leaves out further states, from −2.5 up.", "In its magnetic order, a distortion strains the crystal by up to 0.3% and shifts atoms by up to 0.05 Å, which is averaged out in the structure that is given.", "The electrons with a U may settle in several states, and this is the lowest that a search found in this cell."]}}